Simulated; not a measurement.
{"formula": "In2SiTe6", "space_group": "C2/c", "property": "band gap", "method": {"name": "HSE06, without phonons or spin–orbit coupling, but for the values that name the coupling", "program": "dft", "known_error": "In our tests on 150 semiconductors to which it gave 1 to 4 eV, HSE06 missed the measured gap by 0.3 eV on average, and was up to about 1 eV too narrow in ionic ones."}, "notes": ["HSE06's band edges were sought on its k-mesh, at points where the ground state's bands lie at or near their edges, and where its own levels pointed to a narrower gap. So a place that symmetry doesn't fix is usually taken from those bands, and is only rough.", "The change that spin–orbit coupling makes to the gap is from HSE06 made self-consistent with it.", "Coordinates of k are in the reciprocal axes of the conventional cell."], "structure": {"cell": {"a": 14.443, "b": 13.698, "c": 7.858, "beta": 119.9}, "sites": [["In", "8f", 0.2024, 0.1084, 0.4513], ["Si", "4e", 0, 0.356, 0.25], ["Te", "8f", 0.0827, 0.0578, 0.6365], ["Te", "8f", 0.1176, 0.4469, 0.5633], ["Te", "8f", 0.1325, 0.2655, 0.1828]], "relaxed_in": "r²SCAN+rVV10", "starting_structure": "a calculated one from the Alexandria database"}, "values": {"band_gap_eV": 1.23, "gap_type": "indirect", "valence_top_at": "near k = (0.81, 0, 0.1)", "conduction_bottom_at": "near k = (0.59, 0, −0.24)", "least_direct_gap_eV": 1.4, "least_direct_gap_at": "near k = (0.53, 0.44, −0.06)", "band_gap_with_spin_orbit_eV": 1.23, "least_direct_gap_with_spin_orbit_eV": 1.33}, "ground_state": {"method": "r²SCAN+rVV10", "program": "dft", "energy_above_hull_meV_per_atom": 121, "band_gap_eV": 0.87, "band_gap_with_spin_orbit_eV": 0.88, "magnetic_order": "none"}, "run_times": {"this_property": ["HSE06 single point with band energies, 2 runs (18 atoms): 34 s (12 k-points, bands at 3 k-points) and 71 s (24 k-points, bands at 7 k-points) on 32 vCPUs (AMD EPYC).", "HSE06+SOC single point with band energies (18 atoms, 12 k-points, bands at 3 k-points): 28 min on 8 vCPUs (AMD EPYC).", "Together these used 4.6 vCPU-hours."]}}